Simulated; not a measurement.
{"formula": "ZrFe5P3", "space_group": "Pnma", "property": "magnetic moments under pressure", "method": {"name": "r²SCAN, from cells of slightly less and more volume with the shape and atoms relaxed, at 0 K", "program": "dft", "known_error": "In our tests of r²SCAN on three strongly magnetic metals, the net moment's fall with pressure was within 12% of the measured one in two of them, but three times too small in YFe₂, and in 29 crystals whose d ln m/d ln V was 1 or more, another meta-GGA found no magnetic order in half, and typically differed by a factor of two in the rest."}, "notes": ["The remaining notes are on the crystal's structure and ground state.", "r²SCAN puts the magnetic metals Cr, Fe and Co too low in energy beside many of their compounds, so one that has been made can seem unstable, most of all where that element is among its competing phases.", "r²SCAN can give a metal moments that are too large, or that the real one lacks, and can choose the wrong order."], "caution": "Some of these results are doubtful; see the notes after them.", "structure": {"cell": {"a": 11.786, "b": 3.591, "c": 10.334}, "sites": [["Zr", "4c", 0.2032, 0.25, 0.076], ["Fe", "4c", 0.1782, 0.25, 0.7777], ["Fe", "4c", 0.2033, 0.25, 0.3691], ["Fe", "4c", 0.4303, 0.25, 0.961], ["Fe", "4c", 0.4899, 0.25, 0.5934], ["Fe", "4c", 0.4857, 0.25, 0.2057], ["P", "4c", 0.1158, 0.25, 0.5698], ["P", "4c", 0.3745, 0.25, 0.7592], ["P", "4c", 0.3957, 0.25, 0.4066]], "relaxed_in": "r²SCAN", "starting_structure": "a calculated one from the Materials Cloud three-dimensional crystals database, as copied in the data set Massive Atomic Diversity"}, "values": {"log_moment_slope_with_log_volume": null, "hydrostatic_bulk_modulus_GPa": null}, "ground_state": {"method": "r²SCAN", "program": "dft", "energy_above_hull_meV_per_atom": 15, "magnetic_order": "antiferromagnetic"}, "notes_on_the_results": {"notes": ["Under pressure the cell's shape doesn't follow smoothly, so the numbers that follow may be far off, and don't count as results. With 2% less and more volume (steps of 0.02 in ln V), and the shape and atoms relaxed, in the same magnetic order, the pressure changes by +3.13 and −3.57 GPa, which is a bulk modulus of 167 GPa. Each 1% of volume changes a by 0.51%, b by −0.03% and c by 0.52%. The integral of the spin density's size, which is 1.06 μB per atom, changes by −7.77% when squeezed and by +5.17% when stretched, so d ln m/d ln V is 3.24.", "Its elastic constants didn't settle whether the structure is mechanically stable, and these results are for it with its symmetry kept.", "The remaining notes are on the crystal's structure and ground state.", "The crystal lies 15 meV per atom above another structure of this formula, one from our own calculations in space group P2_1/m.", "In its magnetic order, a distortion shifts atoms by up to 0.06 Å, which is averaged out in the structure that is given."]}, "run_times": {"this_property": ["r²SCAN relaxation in a fixed cell, 8 runs (36 atoms, 224 k-points, spin-polarised): from 6.8 min (4 steps) to 26 min (11 steps) on 16 vCPUs (AMD EPYC), summing to 1.8 h."]}}